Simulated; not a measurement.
{"formula": "BaSrAg2P2", "space_group": "P-3m1", "property": "large polarons", "method": {"name": "r²SCAN+rVV10, by Fröhlich's model and Feynman's solution of it, from the band masses, the Born charges and the vibrations at Γ, with the response to a field in r²SCAN", "program": "dft", "known_error": "In our tests on six simple semiconductors and halides, the electrons' coupling lay within 20% of the value that follows from measurements in five (listed by Devreese, arXiv:cond-mat/0004497) and was half of it in CuCl (whose measured phonon we took from memory), and holes, edges of d or f bands and compounds of Pb, Bi or Po weren't tested."}, "notes": ["Masses are in electron masses, at the polar phonons' energy from each band edge, and α is the Fröhlich coupling. The model leaves out short-range forces, which can trap a carrier whatever its α."], "caution": "Some of these results are doubtful; see the notes after them.", "values": {"electron_frohlich_coupling": null, "electron_polaron_binding_meV": null, "electron_polaron_mass_m_e": null, "hole_frohlich_coupling": 0.5, "hole_polaron_binding_meV": 13, "hole_polaron_mass_m_e": 0.21, "mean_longitudinal_polar_phonon_meV": 26}, "structure": {"cell": {"a": 4.438, "c": 8.542}, "sites": [["Ba", "1a", 0, 0, 0], ["Sr", "1b", 0, 0, 0.5], ["Ag", "2d", "1/3", "2/3", 0.2653], ["P", "2d", "1/3", "2/3", 0.7391]], "relaxed_in": "r²SCAN+rVV10", "starting_structure": "a calculated one from the Open Quantum Materials Database"}, "ground_state": {"method": "r²SCAN+rVV10", "program": "dft", "energy_above_hull_meV_per_atom": 0, "magnetic_order": "none"}, "notes_on_the_results": {"notes": ["ε∞ is 10.91 and ε₀ is 21.3, and 1/ε∞ − 1/ε₀, as a mean over directions, is 0.0458. The longitudinal polar modes that screen most lie between 17 and 34 meV.", "Electrons, at L: the conductivity mass is 0.94, and α uses ⟨√m⟩² = 1.1. Summed over the polar modes, α is 1.20, and with a mean phonon of 26 meV the length √(ħ/2mω) is 11.4 Å. The polaron is bound by 31.7 meV, and its mass is 1.2. By direction and band, the masses run from about 0.61 to 4.4 or more, so one mass stands for them only roughly. None of these numbers for the electrons counts as a value, since in r²SCAN+rVV10 another valley at M, or a flat stretch of the band, lies within 0.05 eV of their edge, and the model leaves that out.", "Holes, at Γ: the conductivity mass is 0.19, and α uses ⟨√m⟩² = 0.19, over 2 bands. Summed over the polar modes, α is 0.50, and with a mean phonon of 26 meV the length √(ħ/2mω) is 27.5 Å. The polaron is bound by 13.1 meV, and its mass is 0.21. With the band's anisotropy, the coupling is taken to add to the polaron's mass as α = 0.55 would in a round band. By direction and band, the masses run from about 0.055 to 0.75 or more, so one mass stands for them only roughly.", "With so narrow a calculated gap, ε∞ and a light band's mass can be far off, and the polarons' values with them.", "The remaining notes are on the crystal's structure and ground state.", "In r²SCAN+rVV10, a gap as narrow as this crystal's is often half the real one, or less."]}, "run_times": {"this_property": ["r²SCAN+rVV10 finite-difference Γ-point phonons with their ground state (6 atoms, 375 k-points): 21 s on 16 vCPUs (AMD EPYC).", "r²SCAN DFPT permittivity and Born charges with their ground state (6 atoms, 375 k-points, further k-points of its own for the field's response): 32 s on 16 vCPUs (AMD EPYC).", "r²SCAN+rVV10 single point with band energies, 4 runs (6 atoms, 196 k-points): from 5 s (bands at 6 k-points) to 13 s (bands at 98 k-points) on 4 vCPUs (Intel Xeon), summing to 37 s.", "Together these used 17 vCPU-minutes."]}}